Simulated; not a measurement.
{"formula": "CaCuF6", "space_group": "R-3m", "property": "electric field gradients and quadrupole couplings", "method": {"name": "r²SCAN", "program": "dft", "known_error": "In our tests on 74 crystals, none a known magnet or with a U, 83 quadrupole couplings lay typically 10% from the measured ones, but small ones can be far off, and in four salts with nearly degenerate d orbitals Fe's Mössbauer splittings were mostly 1.6 to 3 times too large."}, "notes": ["The gradients are for atoms at rest. Vzz is the tensor's principal value of largest size. A coupling is the size of eQVzz/h, for the isotope's tabulated quadrupole moment Q (Stone, IAEA, INDC(NDS)-0833, 2021).", "The gradients are those of the magnetic state, whose order, uneven filling of the orbitals or slight distortion can give a site a gradient or an asymmetry that the structure's symmetry forbids. Where it makes a site's atoms differ, the largest is given. An NQR line leaves out the hyperfine field of that order, which would split it.", "The remaining notes are on the crystal's structure and ground state.", "Without a U, r²SCAN can turn an insulating oxide or halide with moments into a metal.", "r²SCAN can give a metal moments that are too large, or that the real one lacks, and can choose the wrong order."], "caution": "Some of these results are doubtful; see the notes after them.", "values": {"sites": {"Ca": {"Vzz_1e21_V_per_m2": -1.36, "asymmetry": 0.0, "isotope": "43Ca", "quadrupole_coupling_size_MHz": 1.35, "highest_NQR_line_MHz": 0.288}, "Cu": {"Vzz_1e21_V_per_m2": 0.25, "asymmetry": 0.0, "Vzz_axis": "along c", "isotope": "63Cu", "quadrupole_coupling_size_MHz": 1.31, "highest_NQR_line_MHz": 0.656}, "F": {"Vzz_1e21_V_per_m2": 21.5, "asymmetry": 0.3}}}, "structure": {"cell": {"a": 7.038, "c": 6.371}, "sites": [["Ca", "3a", 0, 0, 0], ["Cu", "3b", 0, 0, 0.5], ["F", "18h", 0.117, 0.883, 0.677]], "relaxed_in": "r²SCAN", "starting_structure": "a calculated one from the Alexandria database"}, "ground_state": {"method": "r²SCAN", "program": "dft", "energy_above_hull_meV_per_atom": 68, "magnetic_order": "ferromagnetic", "kind_of_order_is_decided_in_this_method": false}, "notes_on_the_results": {"notes": ["By Löwdin's projections, Cu's d orbitals hold 8.73 electrons, and dxy + dx²−y² − (dxz + dyz)/2 − dz² is +0.04, with z along the axis of Vzz. These counts move charge from anions to cations, so they compare only between sites with like neighbours, and to about 0.03 electron. A positive imbalance makes Vzz more positive, but uneven p orbitals, which aren't counted, often outweigh it.", "At Ca and F, a coarser mesh of k-points may change the gradient by up to a quarter, or by 0.04 × 10²¹ V/m² where it is small.", "The remaining notes are on the crystal's structure and ground state.", "Another structure of this formula, one from Alexandria in space group P-1, lies 8 meV per atom below the crystal.", "The magnetic order is undecided, since the lowest states are too close to rank with confidence.", "The Cu ions lie on a symmetry axis and, by a rough count from the net moment, may have their d level partly filled, and no run started from a Jahn–Teller distortion that alternates from ion to ion. So r²SCAN could have missed a gap that needs such a distortion, or an order of the orbitals or charges."]}, "run_times": {"this_property": ["r²SCAN single point with electric field gradients, 2 runs (8 atoms, spin-polarised): 45 s (14×14×14 k-mesh) and 61 s (4,320 k-points) on 16 vCPUs (AMD EPYC).", "r²SCAN single point (8 atoms, 1,152 k-points, spin-polarised): 13 s on 16 vCPUs (AMD EPYC).", "Together these used 32 vCPU-minutes."]}}